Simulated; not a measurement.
{"formula": "Sc3Ir4Si4", "space_group": "Immm", "property": "electric field gradients and quadrupole couplings", "method": {"name": "r²SCAN", "program": "dft", "known_error": "These runs use's own PAW data, which differ from the ground state's."}, "notes": ["The gradients are for atoms at rest. Vzz is the tensor's principal value of largest size. A coupling is the size of eQVzz/h, for the isotope's tabulated quadrupole moment Q (Stone, IAEA, INDC(NDS)-0833, 2021). A site's number counts its element's sites in the structure's order.", "Spin–orbit coupling is left out, which can move the gradients at and beside Ir. In our tests it moved some heavy elements' by next to nothing, and Bi's in Bi₂Se₃ by over half."], "caution": "Some of these results are doubtful; see the notes after them.", "structure": {"cell": {"a": 3.869, "b": 6.923, "c": 12.854}, "sites": [["Sc", "2a", 0, 0, 0], ["Sc", "4j", 0.5, 0, 0.3756], ["Ir", "8l", 0, 0.3005, 0.3292], ["Si", "4h", 0, 0.1802, 0.5], ["Si", "4i", 0, 0, 0.2219]], "relaxed_in": "r²SCAN", "starting_structure": "a calculated one from the Alexandria database"}, "values": {"sites": {"Sc1": {"Vzz_1e21_V_per_m2": -2.1, "asymmetry": 0.11, "isotope": "45Sc", "quadrupole_coupling_size_MHz": 11.2, "highest_NQR_line_MHz": 2.39}, "Sc2": {"Vzz_1e21_V_per_m2": -0.44, "asymmetry": 0.95, "isotope": "45Sc", "quadrupole_coupling_size_MHz": 2.33, "highest_NQR_line_MHz": 0.451}, "Ir": {"Vzz_1e21_V_per_m2": -23.4, "asymmetry": 0.46, "Vzz_axis": "at 62° to its shortest bond (to Si)", "isotope": "191Ir", "quadrupole_coupling_size_MHz": 461, "highest_NQR_line_MHz": 238}, "Si1": {"Vzz_1e21_V_per_m2": -3.18, "asymmetry": 0.28}, "Si2": {"Vzz_1e21_V_per_m2": 1.48, "asymmetry": 0.39}}}, "ground_state": {"method": "r²SCAN", "program": "dft", "energy_above_hull_meV_per_atom": 82, "magnetic_order": "none"}, "notes_on_the_results": {"notes": ["By Löwdin's projections in the DFT code, Ir's d orbitals hold 8.11 electrons, and dxy + dx²−y² − (dxz + dyz)/2 − dz² is +0.03, with z along the axis of Vzz. These counts move charge from anions to cations, so they compare only between sites with like neighbours, and to about 0.03 electron. A positive imbalance makes Vzz more positive, but uneven p orbitals, which aren't counted, often outweigh it.", "The gradient at Ir is less sure than the known error says.", "At Sc1, Sc2, Si1 and Si2, a coarser mesh of k-points may change the gradient by up to a quarter, or by 0.04 × 10²¹ V/m² where it is small.", "Where the asymmetry is near 1, Vzz's sign and axis say little."]}, "run_times": {"this_property": ["r²SCAN single point with electric field gradients (11 atoms, 1,080 k-points): 2.1 min on 4 vCPUs (Intel Xeon).", "r²SCAN single point with electric field gradients on a coarser k-mesh as a check (11 atoms, 540 k-points): 24 s on 4 vCPUs (Intel Xeon).", "r²SCAN single point (11 atoms, 540 k-points): 23 s on 4 vCPUs (AMD EPYC).", "Together these used 11 vCPU-minutes."]}}